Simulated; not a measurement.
{"formula": "TiFeCo2Ir2Ga2", "space_group": "P-4m2", "property": "Bader charges", "method": {"name": "r²SCAN, with Bader's analysis of the density", "program": "our DFT code", "known_error": "In our tests on over 100 crystals, our DFT code's and VASP's mean charges of an element differed by 0.01 e in the median, and by about 0.3 e at most, in perchlorates, where our DFT code's match a calculation with all the electrons."}, "notes": ["A Bader charge is not an oxidation state: in a salt it's usually smaller, and in an alloy it also counts how the atoms share the space.", "Our own script averages the atoms' charges, and gives any maximum of the density on a bond between two like atoms of a non-metal or metalloid to those atoms.", "Electrons between the atoms, as in an electride, count as an atom's unless the density has a maximum there.", "The values leave out spin–orbit coupling.", "The remaining notes are on the crystal's structure and ground state.", "r²SCAN puts the magnetic metals Cr, Fe and Co too low in energy beside many of their compounds, so one that has been made can seem unstable, most of all where that element is among its competing phases.", "r²SCAN can give a metal moments that are too large, or that the real one lacks, and can choose the wrong order."], "values": {"mean_charges_e": {"Ti": 1.51, "Fe": 0.63, "Co": -0.04, "Ir": -1.5, "Ga": 0.47}, "mean_basin_volumes_Å3": {"Ti": 8.8, "Fe": 10.2, "Co": 11.9, "Ir": 20.0, "Ga": 11.2}}, "structure": {"cell": {"a": 4.215, "c": 5.927}, "sites": [["Ti", "1a", 0, 0, 0], ["Fe", "1c", 0.5, 0.5, 0.5], ["Co", "2g", 0, 0.5, 0.2618], ["Ir", "2g", 0, 0.5, 0.7491], ["Ga", "1b", 0.5, 0.5, 0], ["Ga", "1d", 0, 0, 0.5]], "relaxed_in": "r²SCAN", "starting_structure": "a calculated one from the Open Quantum Materials Database"}, "ground_state": {"method": "r²SCAN", "program": "our DFT code", "energy_above_hull_meV_per_atom": 25, "magnetic_order": "ferromagnetic"}, "run_times": {"this_property": ["Our DFT code, r²SCAN single point with Bader charges (8 atoms, 864 k-points, spin-polarised): 85 s on 4 vCPUs (AMD EPYC)."]}}